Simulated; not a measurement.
{"formula": "Zn2MoO4(SeO3)", "space_group": "P2_1", "property": "relaxed structure and ground state", "method": {"name": "r²SCANh", "program": "dft", "in_general": "The crystal is relaxed with density functional theory in a plane-wave PAW code, using r²SCANh, a hybrid of r²SCAN with a tenth of exact exchange, with spin. DFT starts from a learned potential's guess (PET-MAD or PET-OMat) where that lies near the starting structure, and from the starting structure too where the guess goes far. A few collinear magnetic orders are tried wherever a moment survives, and the relaxation keeps the starting symmetry unless such an order lowers it. All this is at 0 K, for perfectly ordered crystals, without zero-point energy, spin–orbit coupling, a Hubbard U or long-range dispersion forces. Here r²SCAN relaxes each crystal first and searches its magnetic orders. r²SCANh then relaxes it again on a coarser k-mesh, and its energy is corrected to the usual mesh by the change that r²SCAN shows between the two. That leaves an error of about 2 meV per atom in an insulator, and up to 20 in a metal. Where both functionals give a crystal no moments and a gap of over 0.15 eV, and r²SCAN shows that the coarser mesh displaces its structure, that is corrected in the same way."}, "structure": {"cell": {"a": 5.138, "b": 8.302, "c": 7.223, "beta": 98.71}, "sites": [["Zn", "2a", 0.0344, 0, 0.2727], ["Zn", "2a", 0.4398, 0.1761, 0.9846], ["Mo", "2a", 0.4271, 0.6648, 0.4834], ["Se", "2a", 0.0388, 0.878, 0.8862], ["O", "2a", 0.1661, 0.342, 0.9519], ["O", "2a", 0.2035, 0.6997, 0.8807], ["O", "2a", 0.2212, 0.5147, 0.5521], ["O", "2a", 0.2524, 0.8454, 0.4494], ["O", "2a", 0.2584, 0.9771, 0.0483], ["O", "2a", 0.2956, 0.1867, 0.3389], ["O", "2a", 0.4786, 0.1088, 0.7321]], "relaxed_in": "r²SCANh", "starting_structure": "a measured one from the Crystallography Open Database", "before_relaxation": {"space_group": "P2_1", "cell": {"a": 5.181, "b": 8.324, "c": 7.154, "beta": 98.41}, "sites": [["Zn", "2a", 0.0326, 0, 0.2727], ["Zn", "2a", 0.4387, 0.1808, 0.9939], ["Mo", "2a", 0.4259, 0.6681, 0.4849], ["Se", "2a", 0.0429, 0.8792, 0.8822], ["O", "2a", 0.1622, 0.3446, 0.9532], ["O", "2a", 0.2018, 0.6987, 0.8757], ["O", "2a", 0.2207, 0.5145, 0.5447], ["O", "2a", 0.2507, 0.8475, 0.4551], ["O", "2a", 0.2667, 0.9731, 0.0444], ["O", "2a", 0.304, 0.1872, 0.3297], ["O", "2a", 0.4735, 0.1173, 0.7305]]}}, "values": {"volume_Å3_per_atom": 13.84, "density_g_per_cm3": 4.55, "formation_energy_eV_per_atom": -1.621, "band_gap_eV": 5.13, "least_direct_gap_eV": 5.13, "magnetic_order": "none"}, "measured": ["Measured at 293 K: a = 5.181 Å, b = 8.324 Å, c = 7.154 Å and β = 98.41° (Nguyen et al., Inorganic Chemistry, 2011; COD 4325286). The relaxed volume is 0.2% smaller. In the measured cell, the relaxed fractional coordinates put every atom within 0.09 Å of its measured place."], "notes_on_the_results": {"notes": ["Relaxed Zn₂MoO₄(SeO₃): space group P2_1, 22 atoms in the primitive cell, 13.84 Å³ per atom, 4.55 g/cm³", "Neighbours: Zn1 has 6 O at 1.96 to 2.25 Å [ZnO₆ octahedron, uneven bonds, angles 69 to 106°]. Zn2 has 5 O (4 at 1.95 to 1.98 and 1 at 2.77 Å) [1 more O at 2.97 Å]. Mo has 4 O (2 at 1.75, 1 at 1.76 and 1 at 1.78 Å) [MoO₄ tetrahedron]. Se has 3 O at 1.71 Å [SeO₃ trigonal pyramid]. O1 and O2 have 1 Se at 1.71 Å and 2 Zn (1 at 1.95 to 1.96 and 1 at 2.21 to 2.25 Å). O3, O4 and O7 have 1 Mo at 1.75 to 1.76 Å and 1 Zn at 1.95 to 2.02 Å (Mo–O–Zn 136 to 149°). O5 has 1 Se at 1.71 Å and 2 Zn at 1.98 and 2.13 Å. O6 has 1 Mo at 1.78 Å and 2 Zn at 2.06 and 2.77 Å. The shortest Zn–Mo distance is 3.34 Å and Zn–Zn 3.48 Å.", "Formation energy: −1.621 eV per atom, from hcp Zn (space group P6_3/mmc), bcc Mo (space group Im-3m), trigonal Se (space group P3_121) and O₂ molecules.", "Magnetism: no moments.", "r²SCAN had relaxed the crystal to 13.91 Å³ per atom.", "Band gap (r²SCANh): 5.13 eV, direct, at Γ. The valence bands are as high at a point near k = (0.01, 0.17, −0.05), to within 0.01 eV. On this structure r²SCAN's gap is 4.24 eV, and direct. Here k is in the reciprocal axes of the conventional cell."]}, "run_times": {"this_calculation": ["The learned potential PET-MAD, first guess at the structure, which DFT may not use (22 atoms): 18 s on 4 vCPUs (AMD EPYC).", "r²SCAN single point, 2 runs (22 atoms): 7 s (12 k-points) and 33 s (36 k-points, spin-polarised) on 4 vCPUs (AMD EPYC).", "r²SCAN single point, 2 runs (22 atoms): 12 s (126 k-points) and 14 s (144 k-points) on 16 vCPUs (AMD EPYC).", "r²SCAN relaxation (22 atoms, 36 k-points, 6 steps): 14 s on 16 vCPUs (AMD EPYC).", "r²SCANh relaxation (22 atoms, 12 k-points, 5 steps): 31 s on 16 vCPUs (AMD EPYC).", "r²SCAN single point with band energies (22 atoms, 36 k-points, bands at 95 k-points): 14 s on 16 vCPUs (AMD EPYC).", "r²SCAN single point with band energies, 2 runs (22 atoms, 36 k-points): 22 s (bands at 12 k-points) and 22 s (bands at 8 k-points) on 4 vCPUs (AMD EPYC).", "r²SCANh single point with band energies (22 atoms, 20 k-points, bands at 2 k-points): 36 s on 16 vCPUs (Intel Xeon).", "Together these used 39 vCPU-minutes."]}}